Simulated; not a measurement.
{"formula": "SiOF2", "space_group": "Pbcm", "property": "spin–orbit splittings at the band edges", "method": {"name": "r²SCAN with spin–orbit coupling", "program": "dft", "known_error": "In our tests on 11 semiconductors with no atom heavier than tellurium, r²SCAN's split-off energies were typically 5% under the measured ones (in Carrier and Wei, arXiv:cond-mat/0403409), while its gaps are usually too narrow, and its spin splittings have had only one test against measurement (Sakano et al., arXiv:1205.3005)."}, "notes": ["The bands, and so the gap, were made self-consistent with spin–orbit coupling, with no atom moved.", "The crystal has an inversion, which with time reversal keeps every level twofold, so no band's spins are split.", "The remaining notes are on the crystal's structure and ground state.", "The gap of a halide in r²SCAN+rVV10 is typically 25 to 35% too narrow, by our tests."], "structure": {"cell": {"a": 7.021, "b": 5.553, "c": 5.321}, "sites": [["Si", "4d", 0.2318, 0.1085, 0.25], ["O", "4c", 0.2895, 0.25, 0], ["F", "4d", 0.0097, 0.0616, 0.25], ["F", "4d", 0.3325, 0.8566, 0.25]], "relaxed_in": "r²SCAN+rVV10", "starting_structure": "a calculated one from the Open Quantum Materials Database"}, "values": {"r²SCAN_gap_without_the_coupling_eV": 7.34, "r²SCAN_gap_with_the_coupling_eV": 7.34, "valence_top_at": "Γ", "conduction_bottom_at": "Γ", "valence_spin_splitting_meV": 0, "valence_spin_splitting_coefficient_α_eV_Å": 0, "conduction_spin_splitting_meV": 0, "conduction_spin_splitting_coefficient_α_eV_Å": 0}, "ground_state": {"method": "r²SCAN+rVV10", "program": "dft", "energy_above_hull_meV_per_atom": 11, "magnetic_order": "none"}, "notes_on_the_results": {"notes": ["Without the coupling, neither edge is a threefold level that lies clear of the other bands, so no split-off energy is given.", "The remaining notes are on the crystal's structure and ground state.", "The crystal lies 11 meV per atom above another structure of this formula, one from our own calculations in space group P2_12_12_1."]}, "run_times": {"this_property": ["r²SCAN single point, 2 runs (16 atoms): 7 s (48 k-points) and 12 s (200 k-points) on 4 vCPUs (Intel Xeon).", "r²SCAN single point with band energies (16 atoms, 48 k-points, bands at 80 k-points): 7 s on 16 vCPUs (AMD EPYC).", "r²SCAN single point with band energies (16 atoms, 48 k-points, bands at 4 k-points): 5 s on 4 vCPUs (Intel Xeon).", "r²SCAN+SOC single point with band energies (16 atoms, 48 k-points, with a search for the band edges over many further k-points): 9 s on 16 vCPUs (AMD EPYC).", "Together these used 5.9 vCPU-minutes."]}}